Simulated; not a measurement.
{"film": "RuSi", "face": "CsCl-type RuSi(110)", "precursor": "RuF5", "co_reactants": ["SiH2Cl2"], "about": "A calculated cycle of thermal atomic layer deposition (ALD), in growth on one face of the film itself, so it says nothing of nucleation on another material. Its values are calculated, and use a measurement only where they say so. The precursor and the process may never have been tried, and volatility wasn't calculated. * marks an adsorbed species, (g) a gas and (s) a solid. Formulas show which atoms are joined, and no multiple bonds.", "caveat": "In rev-vdW-DF2's tests of this slab with Cl, CO and an adatom, a finer k-mesh than the energies' moved an energy of adsorption by up to 0.03 eV (1.5%), a wider cell (where the site was the same) by 0.02 eV (1.1%), and more held layers by 0.04 eV (2.2%), where the percentages are of those energies' mean size. The film is taken to be this form of the crystal, though it may grow in another, or be amorphous.", "series": ["Thermal ALD on CsCl-type RuSi(110) with SiH2Cl2, in which the metal's precursor changes", "Thermal ALD on CsCl-type RuSi(110) from RuF5, in which the co-reactant changes", "Thermal ALD from RuF5 and SiH2Cl2, in which the film or its face changes"], "conditions": "RuF5 at 10 Pa for 2 s, then SiH2Cl2 at 100 Pa for 10 s, each followed by 5 s in vacuum. Single RuF5 units are in equilibrium with larger molecules, which are taken to land as such units with no barrier. ", "method": {"slab": "The slab was cut from the crystal at rev-vdW-DF2's lattice (a = 2.931 Å), and is 6.3 Å thick, with its lowest 50% of atoms held and Ru and Si outermost. In rev-vdW-DF2 it had the lowest surface energy of 8 endings of 5 low-index faces that aren't polar, each in its smallest cell, at chemical potentials midway between those of the film's equilibria with its two neighbouring solids.", "dft": "Plane-wave PAW DFT in our DFT code. Each adsorbed fragment and each step was calculated alone on a slab about 11 to 14 Å wide. Learned potentials proposed poses and paths, and rev-vdW-DF2 gave the structures and the adsorbates' harmonic vibrations. r²SCAN+rVV10, optB88-vdW and RPBE are single points on those. optB88-vdW is close kin to rev-vdW-DF2, so their agreement shows little. RPBE has no dispersion, and can leave a molecule unbound on those structures, which acts as a false barrier to its landing, so its kinetics means little for bulky precursors.", "network": "The steps were listed by rule: the loss of each ligand, the scissions of small fragments, chosen transfers of H and of ligands, and the ways to volatile products. A step outside that list may be faster. A metal complex or silane that any of our cycles doses is taken only in the pose in which it lands, even where a step makes it on the face. Some have a form that is lower by 0.2 to about 2 eV, so such a step can be far too slow.", "rates": "Harmonic transition-state theory, on the adsorbates' own modes less a saddle's lowest, with those under 50 cm⁻¹ raised to that, and ideal gases with their full entropy. There's no tunnelling, and equivalent paths count once. Diffusion and a molecule's landing in its adsorbed state are assumed to have no barrier. An atom joins or leaves a solid, with no barrier, as a bare adatom. On a flat face a lone one usually lies well above the solid, so the last ligand may leave more easily at a real step or island. A metal atom can also do so with one of the face's O, as at a kink, and in a further run with one halogen. Either can give etching, which may or may not be real. Where DFT's layers of a compound film's own elements, or of Al or Zn, gather into islands, atoms also pass straight between those and the solids, which can speed etching as well as growth, though a step's values are a lone adatom's. Other atoms first have to leave theirs.", "simulation": "Our own mean-field rate equations, with 15 sites a nm² and nothing fitted to measurements, ran from the clean face for up to 100 cycles. Residues can go on building up for thousands, so even a growth that isn't marked as still changing may later fall, or stop. By-products never return, one with a metal, Si or B but no C or H leaves no faster than its vapour pressure in that functional allows (where it isn't also a reactant, and the calculated solids and 100 Pa of O2 can make it up; RPBE's is often many powers of ten above the others', and can give false etching), and the face keeps its structure. In a cycle, residues stay on top and block the face, and a solid that their chemical potentials favour is only noted. The precursor was also run by itself, on the steps that all its cycles on this face share, and once more with its metal's carbides, nitrides, oxides and phosphides free to grow and one atomic layer of the film within reach. Any carbon of its own can also become graphite, with no barrier, in a third such run, and in no other. In those three its own O, and its N except on a nitride, are crowded as its other fragments are. No other solid has a surface of its own, so the model can miss the growth of an oxide that ends a real window. The cycles ended sooner only where they repeated exactly, or were very slow to integrate. Any others are marked as still changing if their deposit varied by over 5% plus 0.005 atoms a nm² in the last 30, unless they swing. A swing's mean can depend on the time steps. The metal and each calculated compound of the film's two elements can grow, with no barrier to nucleation or to mixing, though a bare metal atom reaches a compound only through its pure solid, and one atomic layer of the earlier film can react in each cycle, or in the whole of a reactant's run by itself. Many windows rest on that depth. Si or B that nothing takes up stays adsorbed, so its dose limits itself by assumption. Bare foreign adatoms that are under 1e-20 a site name no solid, unless the face also holds islands of them, or bare carbon chains. A gas whose solids weren't calculated is assumed to have another halide's vapour pressure: RuCl3 takes RuI3's, RuF3 takes RhF3's and RuF4 takes RhF4's. In rev-vdW-DF2 at 300 °C, 37 pairs of one metal's like chlorides, bromides and iodides, of which at least one was under 100 Pa, differed by a mean 0.8 powers of ten (6% of the free energy of vaporisation), and Mo's and Rh's fluorides by up to 4.", "crowding": "A fragment's binding weakens as in DFT's layers of it, or of one with the same two or more atoms other than H, and steeply beyond the densest, which a small cell can make too sharp for a large ligand. Any other, and NH3, is raised by the layer's spreading pressure times its van der Waals footprint, and if it's volatile by at most its binding. Any attraction in DFT's layers is left out, unless single atoms gather into islands. A gas with a calculated vapour pressure counts as volatile above 1e-4 Pa, a sharp switch that can itself start or stop the growth. Only this cycle's own layers lend their curves, so another cycle on this face may crowd the same fragment differently. A molecule that may lie on top of the layer takes almost no room, so one that evaporates slowly can pile up past a layer. A metal complex's saddle is raised as its reactants are, and any other by the mean of its two sides. There are no hydrogen bonds between unlike species, so NH3 and H2O are hindered too much. In 5678 of our rev-vdW-DF2 calculations of a fragment or a saddle in a layer of another, made after this rule was chosen, the mean rise was 0.52 eV, and 0.80 eV by this rule, whose mean error was 0.50 eV (77% of the rises' mean size). 40% of those layers were of O, CO, Cl or F, and 75% on pure metals. A full layer can jam, since a step's products need their whole size in it, which can give a false lack of growth. Growth can be very sensitive to those sizes: making one residue 7% smaller cut one cycle's a hundredfold, and giving fragments that differ only in H their own sizes, in place of one, moved some onsets by over 200 K, in several functionals alike. The model also assumes that H crowds only H, that bare metal atoms crowd only each other, that a co-reactant's own O, N, halogen, Si, B, Al or Zn species crowd only each other (but for O beside a halide or oxide precursor), and that all the rest crowd each other. In DFT's layers those groups do crowd each other. The assumption stands in for a real layer's defects and for reactions on top of it, so the groups' amounts can add up to more than a real face holds. One further run has a single group."}, "checks_against_measurements": ["This model missed our pass mark against published processes (70% of each outcome right, and temperatures within 50 K, better than guessing their median and 75% in order). So did an earlier version, whose cases guided its changes. It ran at its own doses, on flat faces, and is fitted to no case, but wasn't built blind to any. Growth counted, self-limited or not, at any temperature that the paper tried, unless one foreign solid stayed favoured. The figures are rev-vdW-DF2's. Its new cases are too few for a pass. Of 6 processes that grew the metal, it grew it in 3, but all of those are just old cases with one more dose. In 6 that grew an oxide or a nitride, it grew no metal, but nothing else either. For 7 precursors, its temperatures of decomposition were a mean 219 K from the published ones (42% of the absolute temperature; +162 K with its sign), or 120 K (23%; +40 K) if their carbon can become graphite, against 85 K for guessing their median. Many of the published ones are only upper bounds, and one is disputed. On the old cases, which are no test of the changes, it grew the metal in 19 of the 24 that did (RPBE in 4, and rev-vdW-DF2 in 2 if every adsorbate crowds every other), and wrongly in 3 of the 11 that didn't. It was off by 78 K (16%; +58 K) in 18 lowest reported temperatures of growth, against 47 K for guessing, and by 267 K (50%; +255 K) in 8 of decomposition, or 126 K (24%; +37 K) with graphite, against 86 K. Temperatures outside 50 to 650 °C count as those ends, and without graphite 9 of the 15 precursors didn't decompose below 650 °C. Most of the processes that grew the metal burn the ligands of Ru, Rh or Ir, and none confirms the model's growth from a chloride, or of a silicide or an aluminide.", "Against the tabulated enthalpies of 26 whole reactions of 12 precursors (halides, carbonyls and RuO₄), for each molecule of precursor, the mean absolute error was 1.57 eV (47% of the mean size) in rev-vdW-DF2, 1.59 (47%) in r²SCAN+rVV10, 1.94 (57%) in optB88-vdW and 1.76 (52%) in RPBE. Every one was too far uphill in every method, so the methods' spread doesn't show this error. VASP repeated three of them in all but RPBE, and was a further 0.05 to 0.36 eV uphill (2% to 13% of the error). In rev-vdW-DF2, 93 differences between them of over 0.3 eV (5.1 on average) were 15% off, and 95% had the right sign. So rev-vdW-DF2 missed our pass mark (0.5 eV and 15%). For 3 that burn two precursors' ligands, the mean absolute error was 5.53 eV (8.9% of the mean size) in rev-vdW-DF2, 4.46 (7.1%) in r²SCAN+rVV10, 5.67 (9.1%) in optB88-vdW and 4.88 (7.8%) in RPBE. So rev-vdW-DF2 missed our pass mark (the same).", "Against 15 barriers of small molecules on Ru, Rh, Ir and NiAl, derived from measurements (three are those of functionals that match molecular beams, one of them RPBE), the mean absolute error was 0.41 eV (46% of the mean size) in rev-vdW-DF2, 0.50 (55%) in r²SCAN+rVV10, 0.35 (39%) in optB88-vdW and 0.16 (18%) in RPBE. On average rev-vdW-DF2 put the 7 from the gas 0.56 eV (77%) too low, the 5 splittings on the surface 0.29 eV (31%) too low and the 3 recombinations 0.28 eV (22%) too high. In rev-vdW-DF2, 29 differences between them of over 0.2 eV (0.87 on average) were 58% off, and 86% had the right sign. So rev-vdW-DF2 missed our pass mark (0.2 eV and 25%, with differences under 50% off and 85% right in sign). RPBE met it. Trends between faces are barely tested. No measured case had a halogen, a precursor or a large ligand, or was on Mo or a silicide.", "Against 9 binding energies of H, O and small molecules on Ru, Rh and Ir, derived from measurements, the mean absolute error was 0.33 eV (29% of the mean size) in rev-vdW-DF2, 0.49 (43%) in r²SCAN+rVV10, 0.33 (29%) in optB88-vdW and 0.29 (25%) in RPBE. In rev-vdW-DF2, all of them were too strong. RPBE's error is mostly that of NH₃ and two alkanes, which it binds too weakly or not at all. In rev-vdW-DF2, 7 differences between them of over 0.2 eV (0.61 on average) were 25% off, and 100% had the right sign. So rev-vdW-DF2 missed our pass mark (0.2 eV and 25%, with differences under 50% off and 85% right in sign). Trends between faces are barely tested. No measured case had a halogen, a precursor or a large ligand, or was on Mo or a compound."], "this_network": {"fragments": 48, "steps": {"with a saddle": 61, "with no saddle on their lowest proposed path": 1, "with an estimated top": 3, "dropped, since a fragment of theirs falls apart by itself": 2, "left out for want of a value": 1}, "layers": 9, "left_out": ["RuF5* + H* → RuF4* + HF*"]}, "how_steps_are_given": "All are for the bare face, and count from reactants that lie apart, so crowding changes them. A rate is the constant times each reactant's coverage, and a landing's is for one site at its dose's pressure. The lists of fastest steps rank only scissions, chosen transfers and desorption, and not additions or most other reverse steps, which may be faster.", "cycle": {"simulation": "rev-vdW-DF2's at 125 °C", "outcome": "self-limited growth; a dose converts or removes nearly all of the main solid within reach, so the amounts may depend on that assumed depth", "its last cycle's balance for each Ru atom, to two figures, without traces but with side reactions, which an endless supply of gas can make huge": "0.51 [RuF5]2(g) + 3200 SiH2Cl2(g) → 0.25 Ru2Si3(s) + 0.5 RuSi(s) + 0.059 RuF4(g) + 0.066 SiCl3F(g) + 1.1 SiCl2F2(g) + 0.54 SiF4(g) + 4 SiHCl3(g) + 3200 SiCl2(g) + 0.3 SiH2F2(g) + 3200 H2(g) + 0.1 HCl(g)", "doubt": "For its gases to leave at 125 °C, the model's crowding has to weaken their binding: SiCl2's by at least 1.0 eV. On a real face they may stay, or react in another way.", "route": "One closed route along that cycle's net flows, for one unit of Ru2Si3. Others run beside it, so its net reaction needn't be the balance.", "net": {"reaction": "[RuF5]2(g) + 14 SiH2Cl2(g) → Ru2Si3(s) + 5 SiCl2F2(g) + 6 SiHCl3(g) + 11 H2(g)", "electronic energy, and free energy at 200, 300 and 400 °C with each gas at 1 bar, in eV": {"rev-vdW-DF2": [-23.46, -26.92, -27.54, -28.19], "r²SCAN+rVV10": [-23.61, -27.07, -27.7, -28.34], "optB88-vdW": [-22.6, -26.06, -26.69, -27.33], "RPBE": [-21.4, -24.86, -25.49, -26.14]}, "by_other_methods": {"about": "Enthalpy at 298 K, partly from measurement. The gases and the solid's free atoms are in each method, in Gaussians, with rev-vdW-DF2's vibrations. It has no spin–orbit coupling, whose lowering of a heavy atom would put deposition further downhill. No rate or simulation uses it. Against the tabulated enthalpies of 12 reductions of gaseous halides and oxides by H₂, the mean absolute error was 0.46 eV (20% of the mean size) in ωB97M-V, 0.55 (23%) in ωB97M(2) and 0.35 (15%) in CCSD(T). So ωB97M-V missed our pass mark (0.5 eV and 15%). On the 26 reactions by which the slabs' methods were checked, the mean absolute error was 0.72 eV (21% of the mean size) in ωB97M-V, 0.85 (25%) in ωB97M(2) and 0.32 (9.4%) in CCSD(T). On the 3 that burn ligands, the mean absolute error was 1.68 eV (2.7% of the mean size) in ωB97M-V, 1.68 (2.7%) in ωB97M(2) and 0.32 (2.1%) in CCSD(T) (on the 1 that gave a value). No scored case had Rh or Ir.", "enthalpy_at_25_°C_eV": {"ωB97M-V": -26.77, "ωB97M(2)": -26.07}}}, "doses": [{"dose": "RuF5", "sum": "[RuF5]2(g) → 2 Ru(s) + 10 F*", "steps": [{"step": "[RuF5]2(g) → 2 RuF5*", "rev-vdW-DF2": [-6.46, 0.0, 3.6, 3.3, 1.7], "r²SCAN+rVV10": [-6.91, 0.0, 3.6, 3.6, 3.3], "optB88-vdW": [-7.44, 0.0, 3.6, 3.4, 2.2], "RPBE": [-5.09, 0.0, 0.9, -1.3, -2.8]}, {"step": "RuF5* → RuF4* + F*", "times": "2", "rev-vdW-DF2": [-0.75, 0.56, 4.6, 5.6, 6.4], "r²SCAN+rVV10": [-0.25, 0.78, 2.2, 3.6, 4.7], "optB88-vdW": [-0.79, 0.89, 1.0, 2.7, 3.8], "RPBE": [-0.36, 0.99, -0.1, 1.8], "bonds_at_the_saddle": "Ru–F 2.70 Å", "log10_prefactor": 10.5}, {"step": "RuF4* → RuF3* + F*", "times": "2", "rev-vdW-DF2": [-0.65, 0.68, 6.3, 7.6, 8.5], "r²SCAN+rVV10": [-0.85, 0.4, 9.3, 10.0, 10.6], "optB88-vdW": [-0.42, 0.92, 3.8, 5.5, 6.7], "RPBE": [-0.82, 0.66, 6.6, 7.8, 8.7], "bonds_at_the_saddle": "Ru–F 2.73 Å", "log10_prefactor": 13.6}, {"step": "RuF3* → RuF2* + F*", "times": "2", "rev-vdW-DF2": [-0.41, 0.28, 10.5, 11.0, 11.3], "r²SCAN+rVV10": [-0.35, 0.47, 8.5, 9.3, 9.9], "optB88-vdW": [-0.52, 0.22, 11.1, 11.5, 11.8], "RPBE": [-0.44, 0.18, 11.6, 11.9, 12.1], "bonds_at_the_saddle": "Ru–F 2.77 Å", "log10_prefactor": 13.4}, {"step": "RuF2* → RuF* + F*", "times": "2", "rev-vdW-DF2": [-0.79, 0.35, 9.6, 10.3, 10.7], "r²SCAN+rVV10": [-0.63, 0.55, 7.5, 8.6, 9.3], "optB88-vdW": [-0.89, 0.36, 9.5, 10.2, 10.7], "RPBE": [-1.04, 0.21, 11.2, 11.5, 11.8], "bonds_at_the_saddle": "Ru–F 3.04 Å", "log10_prefactor": 13.4}, {"step": "RuF* → Ru* + F*", "times": "2", "rev-vdW-DF2": [0.17, 0.77, 4.2, 5.6, 6.6], "r²SCAN+rVV10": [0.04, 0.81, 3.7, 5.2, 6.3], "optB88-vdW": [0.02, 0.7, 4.9, 6.2, 7.1], "RPBE": [0.15, 0.85, 3.3, 4.9, 6.0], "bonds_at_the_saddle": "Ru–F 2.03 Å", "log10_prefactor": 12.4}, {"step": "Ru* → Ru(s)", "times": "2", "reaction_energy_eV": {"rev-vdW-DF2": -1.86, "r²SCAN+rVV10": -1.65, "optB88-vdW": -1.77, "RPBE": -1.63}}]}, {"dose": "SiH2Cl2", "sum": "2 Ru(s) + 14 SiH2Cl2(g) + 10 F* → Ru2Si3(s) + 5 SiCl2F2(g) + 6 SiHCl3(g) + 11 H2(g)", "steps": [{"step": "SiH2Cl2(g) → SiH2Cl2*", "times": "14", "rev-vdW-DF2": [-1.69, 0.0, 4.9, 4.9, 4.8], "r²SCAN+rVV10": [-1.89, 0.0, 4.9, 4.9, 4.8], "optB88-vdW": [-1.51, 0.0, 4.9, 4.9, 4.8], "RPBE": [-0.79, 0.0, 4.9, 4.9, 4.8]}, {"step": "SiH2Cl2* → SiHCl2* + H*, with no saddle by assumption", "times": "14", "note": "Many starts of SiH2Cl2* fell apart as they relaxed on the learned potential PET-MAD, so the simulation lets it split and rejoin with no saddle, beside any path that has one. DFT didn't test that.", "reaction_energy_eV": {"rev-vdW-DF2": -0.05, "r²SCAN+rVV10": 0.0, "optB88-vdW": -0.08, "RPBE": -0.04}}, {"step": "SiHCl2* → SiCl2* + H*", "times": "14", "rev-vdW-DF2": [0.14, 0.44, 9.5, 10.2, 10.8], "r²SCAN+rVV10": [0.21, 0.55, 8.3, 9.2, 9.9], "optB88-vdW": [0.14, 0.46, 9.2, 10.0, 10.6], "RPBE": [0.17, 0.5, 8.9, 9.8, 10.4], "bonds_at_the_saddle": "Si–H 3.47 Å", "log10_prefactor": 14.1}, {"step": "SiCl2* → SiCl* + Cl*", "times": "3", "rev-vdW-DF2": [0.42, 0.55, 6.7, 7.8, 8.5], "r²SCAN+rVV10": [0.42, 0.59, 6.4, 7.5, 8.2], "optB88-vdW": [0.49, 0.58, 6.4, 7.5, 8.2], "RPBE": [0.52, 0.65, 5.6, 6.9, 7.7], "bonds_at_the_saddle": "Si–Cl 2.58 Å", "log10_prefactor": 12.6}, {"step": "SiCl2* + F* → SiCl2F*", "times": "5", "rev-vdW-DF2": [-0.71, 0.39, 7.9, 8.6, 9.1], "r²SCAN+rVV10": [-0.88, 0.36, 8.1, 8.8, 9.3], "optB88-vdW": [-0.62, 0.41, 7.6, 8.4, 8.9], "RPBE": [-0.58, 0.53, 6.3, 7.3, 8.0], "bonds_at_the_saddle": "F–Si 2.80 Å", "log10_prefactor": 12.0}, {"step": "SiCl2F* + F* → SiCl2F2*", "times": "5", "note": "Its top is the highest of several saddles.", "rev-vdW-DF2": [0.61, 1.44, -2.6, 0.1, 2.0], "r²SCAN+rVV10": [0.51, 1.46, -2.8, -0.1, 1.8], "optB88-vdW": [0.64, 1.5, -3.2, -0.5, 1.5], "RPBE": [0.3, 1.53, -3.5, -0.7, 1.3], "bonds_at_the_saddle": "Si–F 2.13 Å", "log10_prefactor": 12.8}, {"step": "SiCl2F2* → SiCl2F2(g)", "times": "5", "rev-vdW-DF2": [0.33, 0.33, 13.0, 13.1, 13.1], "r²SCAN+rVV10": [0.42, 0.42, 12.1, 12.7, 13.1], "optB88-vdW": [0.42, 0.42, 12.1, 12.7, 13.1], "RPBE": [-0.26, 0.0, 13.0, 13.1, 13.1], "log10_prefactor": 16.0}, {"step": "SiCl* → Cl* + Si*", "times": "3", "rev-vdW-DF2": [0.71, 0.82, 3.9, 5.4, 6.5], "r²SCAN+rVV10": [0.86, 0.99, 2.1, 4.0, 5.2], "optB88-vdW": [0.72, 0.79, 4.2, 5.7, 6.7], "RPBE": [1.0, 1.05, 1.4, 3.4, 4.7], "bonds_at_the_saddle": "Si–Cl 2.49 Å", "log10_prefactor": 12.6}, {"step": "SiCl2* + Cl* → SiCl3*", "times": "6", "rev-vdW-DF2": [-0.38, 0.42, 7.9, 8.7, 9.3], "r²SCAN+rVV10": [-0.47, 0.43, 7.9, 8.7, 9.2], "optB88-vdW": [-0.44, 0.36, 8.6, 9.3, 9.7], "RPBE": [-0.43, 0.38, 8.4, 9.1, 9.6], "bonds_at_the_saddle": "Si–Cl 4.38 Å", "log10_prefactor": 12.4}, {"step": "SiCl3* + H* → SiHCl3*, with no saddle by assumption", "times": "6", "note": "Many starts of SiHCl3* fell apart as they relaxed on the learned potential PET-MAD, so the simulation lets it split and rejoin with no saddle, beside any path that has one. DFT didn't test that.", "reaction_energy_eV": {"rev-vdW-DF2": 1.3, "r²SCAN+rVV10": 1.28, "optB88-vdW": 1.22, "RPBE": 1.13}}, {"step": "SiHCl3* → SiHCl3(g)", "times": "6", "rev-vdW-DF2": [0.39, 0.39, 12.4, 13.0, 13.1], "r²SCAN+rVV10": [0.52, 0.52, 11.0, 11.8, 12.3], "optB88-vdW": [0.43, 0.43, 12.1, 12.7, 13.0], "RPBE": [-0.53, 0.0, 13.0, 13.1, 13.1], "log10_prefactor": 16.4}, {"step": "Ru(s) + Si* → RuSi(s)", "times": "2", "reaction_energy_eV": {"rev-vdW-DF2": -1.31, "r²SCAN+rVV10": -1.58, "optB88-vdW": -1.2, "RPBE": -1.47}}, {"step": "2 RuSi(s) + Si* → Ru2Si3(s)", "reaction_energy_eV": {"rev-vdW-DF2": -0.74, "r²SCAN+rVV10": -0.75, "optB88-vdW": -0.87, "RPBE": -0.83}}, {"step": "2 H* → H2*", "times": "11", "rev-vdW-DF2": [0.1, 0.2, 10.9, 11.2, 11.5], "r²SCAN+rVV10": [0.07, 0.17, 11.2, 11.5, 11.7], "optB88-vdW": [0.12, 0.24, 10.4, 10.8, 11.2], "RPBE": [0.05, 0.16, 11.3, 11.6, 11.8], "bonds_at_the_saddle": "H–H 1.32 Å", "log10_prefactor": 12.9}, {"step": "H2* → H2(g)", "times": "11", "rev-vdW-DF2": [0.35, 0.35, 11.5, 12.1, 12.4], "r²SCAN+rVV10": [0.48, 0.48, 10.1, 10.9, 11.4], "optB88-vdW": [0.26, 0.26, 12.5, 12.8, 13.1], "RPBE": [0.13, 0.13, 13.0, 13.1, 13.1], "log10_prefactor": 15.1}]}]}, "competing_reactions": {"fastest_steps_of_each_reactant_and_ligand": {"RuF5*": [{"step": "RuF5* → RuF4* + F*", "values": "as above"}, {"step": "RuF5* + Si* → RuF4* + SiF*", "rev-vdW-DF2": [-1.68, 0.61, 3.2, 4.3, 5.1], "r²SCAN+rVV10": [-1.36, 0.8, 1.0, 2.6, 3.6], "optB88-vdW": [-1.57, 0.88, 0.2, 1.9, 3.0], "RPBE": [-1.33, 1.11, -2.2, -0.1, 1.3], "bonds_at_the_saddle": "Ru–F 2.05 Å, F–Si 2.70 Å", "log10_prefactor": 9.6}, {"step": "RuF5* + SiH3* → RuF4* + SiH3F*", "note": "In DFT further bonds parted beyond its top.", "rev-vdW-DF2": [-1.38, 0.89, 0.5, 2.1, 3.2], "r²SCAN+rVV10": [-1.03, 1.19, -2.8, -0.6, 0.9], "optB88-vdW": [-1.22, 1.2, -2.9, -0.7, 0.9], "RPBE": [-0.92, 1.5, -6.1, -3.3, -1.4], "bonds_at_the_saddle": "Ru–F 1.98 Å, F–Si 2.82 Å", "log10_prefactor": 9.9}, {"step": "RuF5* → RuF5(g)", "rev-vdW-DF2": [4.15, 4.15, -27.5, -19.9, -14.7], "r²SCAN+rVV10": [4.54, 4.54, -31.6, -23.4, -17.6], "optB88-vdW": [4.68, 4.68, -33.1, -24.5, -18.6], "RPBE": [3.16, 3.16, -17.0, -11.2, -7.3], "log10_prefactor": 16.6}], "SiH2Cl2*": [{"step": "SiH2Cl2* → SiHCl2* + H*, with no saddle by assumption", "values": "as above"}, {"step": "SiH2Cl2* → SiHCl2* + H*", "rev-vdW-DF2": [-0.05, 0.29, 10.8, 11.3, 11.6], "r²SCAN+rVV10": [0.0, 0.39, 9.8, 10.4, 10.9], "optB88-vdW": [-0.08, 0.28, 10.8, 11.3, 11.7], "RPBE": [-0.04, 0.33, 10.4, 10.9, 11.3], "bonds_at_the_saddle": "Si–H 3.25 Å", "log10_prefactor": 13.8}, {"step": "SiH2Cl2* → SiH2Cl* + Cl*", "rev-vdW-DF2": [0.29, 0.94, 2.9, 4.7, 5.9], "r²SCAN+rVV10": [0.38, 1.03, 1.9, 3.8, 5.2], "optB88-vdW": [0.24, 0.88, 3.5, 5.2, 6.3], "RPBE": [0.38, 1.0, 2.2, 4.1, 5.4], "bonds_at_the_saddle": "Si–Cl 2.88 Å", "log10_prefactor": 12.9}, {"step": "SiH2Cl2* → SiH2Cl2(g)", "rev-vdW-DF2": [1.69, 1.69, -1.0, 2.0, 4.2], "r²SCAN+rVV10": [1.89, 1.89, -3.2, 0.2, 2.6], "optB88-vdW": [1.51, 1.51, 0.8, 3.6, 5.5], "RPBE": [0.79, 0.79, 8.6, 10.0, 10.9], "log10_prefactor": 16.9}]}, "the_precursor_alone": {"gases_given_off_less_taken_up_per_nm2": {"RuF5(g)": -11, "SiF4(g)": 7.5, "RuF4(g)": 2.0, "[RuF5]2(g)": -0.13}, "left_on_each_nm2": {"F*": 17}, "doubt": "On a real face they may stay, or react in another way.", "one_of_its_routes": "RuF5(g) → RuF4(g) + F*", "steps": [{"step": "RuF5(g) → RuF5*", "rev-vdW-DF2": [-4.15, 0.0, 1.9, 3.3, 3.7], "r²SCAN+rVV10": [-4.54, 0.0, 0.1, 2.0, 3.2], "optB88-vdW": [-4.68, 0.0, 1.5, 3.7], "RPBE": [-3.16, 0.0, 3.8, 3.7, 3.7]}, {"step": "RuF5* → RuF4* + F*", "values": "as above"}, {"step": "RuF4* → RuF4(g)", "rev-vdW-DF2": [3.77, 3.77, -20.2, -13.4, -8.6], "r²SCAN+rVV10": [3.48, 3.48, -17.1, -10.8, -6.4], "optB88-vdW": [4.17, 4.17, -24.4, -16.8, -11.6], "RPBE": [2.31, 2.31, -4.6, -0.5, 2.4], "log10_prefactor": 19.8}]}, "by_thermodynamics": {"RuF5": {"reaction": "5/2 RuSi(s) + [RuF5]2(g) → 9/2 Ru(s) + 5/2 SiF4(g)", "electronic energy, and free energy at 200, 300 and 400 °C with each gas at 1 bar, in eV": {"rev-vdW-DF2": [-16.35, -17.28, -17.48, -17.66], "r²SCAN+rVV10": [-16.0, -16.94, -17.13, -17.31], "optB88-vdW": [-16.63, -17.57, -17.76, -17.94], "RPBE": [-15.63, -16.57, -16.76, -16.94]}}, "SiH2Cl2": {"reaction": "RuSi(s) + SiH2Cl2(g) → 1/2 Ru2Si3(s) + 1/2 SiCl4(g) + H2(g)", "electronic energy, and free energy at 200, 300 and 400 °C with each gas at 1 bar, in eV": {"rev-vdW-DF2": [-0.4, -0.57, -0.59, -0.62], "r²SCAN+rVV10": [-0.33, -0.5, -0.53, -0.56], "optB88-vdW": [-0.39, -0.56, -0.59, -0.62], "RPBE": [-0.23, -0.4, -0.43, -0.46]}}}}, "simulated_growth": {"about": "Simulated every 25 °C. Growth is the metal's atoms a nm² in the last cycle, and counts from 0.15. That deposit may then still be changing, by tenfold or more. What one reactant deposits otherwise is named at about that share, and etching is a net loss of the metal. Such rates assume an endless supply of gas. Self-limited growth needn't be saturated, since the cycle may clear the residues that stop a reactant by itself. A window is where growth is self-limited, the metal's share of the deposit is within 9 at.% of the film's, the precursor doesn't go on depositing with its residues, and no foreign solid is named. One is named only if it's favoured at the end of every dose (in unlimited growth, of the precursor's), among the elements and the incomplete set of compounds, nearly all binary, that were calculated. The face also has to hold over one atom a nm² of each of its foreign elements, even if only in whole ligands, so a solid may be favoured within a window too. Of several, the one that gains most for each of its atoms is named, though another may be more stable. All four functionals put every checked deposition from a halide, a carbonyl or RuO4 too far uphill, by about half of its enthalpy's mean size, so a lack of growth, or etching, may be false even where they agree.", "doubt": "At 125 °C in rev-vdW-DF2; 150 to 175 °C in r²SCAN+rVV10; 100 °C in optB88-vdW the deposit's ratio of Si to Ru is over an eighth off 1, so some or all of it is another silicide or the metal, though it counts as RuSi. That rate is an upper bound, and the pressure can be several powers of ten off, so any etching, onset or end of growth there is unsure. In rev-vdW-DF2 at 125 °C more of the metal goes into Ru2Si3 than into RuSi. It counts as the film because the whole deposit is within 9 at.% of its composition. Near or below the simulated amounts of F*, DFT's layers rebuild the face or react, so their saturation is unsure, and a real face may go on reacting. Whether rev-vdW-DF2 has a window rests on which adsorbates are assumed to crowd each other.", "rev-vdW-DF2": {"outcomes": {"50 to 100 °C": "self-limited growth, off the film's composition", "125 °C": "self-limited growth; a dose converts or removes nearly all of the main solid within reach, so the amounts may depend on that assumed depth", "150 to 650 °C": "self-limited growth, off the film's composition; a dose converts or removes nearly all of the main solid within reach, so the amounts may depend on that assumed depth"}, "°C": [100, 150, 250, 350], "Ru in a cycle": [5.1, 9.8, 11, 9.2, 9.4, 11, 19], "Si in a cycle": [2.9, 15, 16, 14, 14, 16, 29], "Ru from the precursor alone": [0, 0, 0, 0, 0, 0, 0]}, "r²SCAN+rVV10": {"outcomes": {"50 to 125 °C": "self-limited growth, off the film's composition", "200 to 650 °C": "self-limited growth, off the film's composition; a dose converts or removes nearly all of the main solid within reach, so the amounts may depend on that assumed depth"}, "°C": [100, 150, 250, 350], "Ru in a cycle": [3.9, 5.0, 8.4, 10, 9.9, 6.8, 9.3], "Si in a cycle": [0, 4.2, 13, 15, 15, 10, 14], "Ru from the precursor alone": [0, 0, 0.011, 0, 0, 0, 0]}, "optB88-vdW": {"outcomes": {"50 °C": "no growth of RuSi", "75 °C": "self-limited growth, off the film's composition", "125 °C": "self-limited growth, off the film's composition", "150 to 225 °C": "self-limited growth, off the film's composition; a dose converts or removes nearly all of the main solid within reach, so the amounts may depend on that assumed depth", "250 to 300 °C": "no growth of RuSi; a dose converts or removes nearly all of the main solid within reach, so the amounts may depend on that assumed depth", "325 to 650 °C": "self-limited growth, off the film's composition; a dose converts or removes nearly all of the main solid within reach, so the amounts may depend on that assumed depth"}, "°C": [100, 150, 250, 350], "Ru in a cycle": [1.9, 10, 17, 0.15, 0.1, 0.29, 1.2], "Si in a cycle": [2.2, 15, 26, 0.22, 0.15, 0.43, 1.9], "Ru from the precursor alone": [0.027, 0, 0, 0, 0, 0, 0], "at_50_°C_where_the_cycles_give_no_growth": {"left_on_each_nm2": {"RuF5*": 4.1, "SiCl2F*": 2.9, "SiClF2*": 0.98}, "most_limiting_step": "RuF5* → RuF4* + F*, in the dose and purge of SiH2Cl2. Its barrier on the bare face is 0.89 eV. Made ten times faster both ways, it raises the growth a few cycles later from 0.032 to 0.28, the most of 32 tried that pile up no residue."}}, "RPBE": {"outcomes": {"50 to 100 °C": "no growth of RuSi", "125 to 225 °C": "self-limited growth, off the film's composition", "250 °C": "self-limited growth, off the film's composition; a dose converts or removes nearly all of the main solid within reach, so the amounts may depend on that assumed depth", "275 to 400 °C": "no growth of RuSi; a dose converts or removes nearly all of the main solid within reach, so the amounts may depend on that assumed depth", "425 to 650 °C": "self-limited growth, off the film's composition; a dose converts or removes nearly all of the main solid within reach, so the amounts may depend on that assumed depth"}, "°C": [100, 150, 250, 350], "Ru in a cycle": [0, 1.9, 0.22, 0, 0.021, 0.088], "Si in a cycle": [0, 2.8, 4.7, 0.34, 0.0061, 0.031, 0.13], "Ru from the precursor alone": [0, 0, 0, 0, 0, 0, 0], "at_100_°C_where_the_cycles_give_no_growth": {"left_on_each_nm2": {"SiClF*": 4.0, "RuF5*": 3.3, "SiCl2*": 0.5, "SiCl2F*": 0.19}, "most_limiting_step": "RuF5* → RuF4* + F*, in the dose and purge of SiH2Cl2. Its barrier on the bare face is 0.99 eV. Made ten times faster both ways, it raises the growth a few cycles later from 8.9e-06 to 0.44, the most of 5 tried that pile up no residue."}}, "rev-vdW-DF2, if every adsorbate crowds every other": {"50 °C": "self-limited growth, off the film's composition", "75 to 375 °C": "no growth of RuSi", "400 to 500 °C": "self-limited growth, off the film's composition; a dose converts or removes nearly all of the main solid within reach, so the amounts may depend on that assumed depth", "525 to 650 °C": "no growth of RuSi"}, "rev-vdW-DF2, if a metal atom can join or leave the film with one halogen, as at a kink": {"50 to 100 °C": "self-limited growth, off the film's composition", "125 °C": "self-limited growth; a dose converts or removes nearly all of the main solid within reach, so the amounts may depend on that assumed depth", "150 to 650 °C": "self-limited growth, off the film's composition; a dose converts or removes nearly all of the main solid within reach, so the amounts may depend on that assumed depth"}}, "one_simulated_cycle": {"about": "Cycle 9 of rev-vdW-DF2's simulation at 125 °C, on each nm². Only the largest amounts are given.", "doses": [{"dose": "RuF5", "gases_given_off_less_taken_up": {"SiF4(g)": 3.2, "SiCl3F(g)": 0.37, "RuF4(g)": 0.36, "SiCl2F2(g)": 0.29, "[RuF5]3(g)": -0.07, "SiClF3(g)": 0.039}, "left_after_its_purge": {"F*": 17, "Cl*": 6.2}, "change_in_solids": {"Ru(s)": 4.8, "Ru2Si3(s)": -1.7, "RuSi(s)": 1.5, "Ru4Si3(s)": 0.75, "Ru5Si3(s)": 0.025}}, {"dose": "SiH2Cl2", "gases_given_off_less_taken_up": {"SiH2Cl2(g)": -19000, "H2(g)": 19000, "SiCl2(g)": 19000, "SiHCl3(g)": 24, "SiCl2F2(g)": 6.4, "SiH2F2(g)": 1.8, "HCl(g)": 0.63}, "left_after_its_purge": {"SiCl3*": 2.4, "SiCl2*": 0.29, "Cl*": 0.06}, "change_in_solids": {"Ru(s)": -4.8, "Ru2Si3(s)": 3.2, "RuSi(s)": 1.5, "Ru4Si3(s)": -0.75, "Ru5Si3(s)": -0.025}}]}, "simulated_window_up_to_400_°C": {"rev-vdW-DF2": "125 °C", "r²SCAN+rVV10": "150 to 175 °C", "optB88-vdW": "100 °C", "RPBE": "none", "agreement": "The functionals disagree on whether there is one.", "rev-vdW-DF2, if every adsorbate crowds every other": "none", "rev-vdW-DF2, if the steps whose tops weren't found have no barrier": "125 °C", "rev-vdW-DF2, if a metal atom can join or leave the film with one halogen, as at a kink": "125 °C", "self-limited growth, without the window's other conditions": {"rev-vdW-DF2": "50 to 400 °C", "r²SCAN+rVV10": "50 to 400 °C", "RPBE": "125 to 250 °C"}}}